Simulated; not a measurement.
{"formula": "Co2GeTa4Se12", "space_group": "C2/m", "property": "relaxed structure and formation energy", "method": {"name": "r²SCAN+rVV10", "program": "dft", "known_error": "On layered crystals in our tests, it missed measured formation enthalpies by 0.08 eV per atom and volumes by 1.9% on average. Its competing phases and elements may have used any of our builds. Put on one zero, their energies agreed within 0.13 meV per atom in nine of ten, but about one magnetic run in fifty ended in another state."}, "notes": ["The values with spin–orbit coupling rest on a further run, with no atom moved. All the others leave it out.", "The hull is built from a list of measured and predicted phases of these elements, in the same method. Most of those were relaxed by a learned potential and then loosely by DFT, which in a few left the potential's cell as it was.", "In our tests the cohesive energies of 22 transition metals missed by 0.4 eV per atom on average, and a compound carries its elements' errors in proportion.", "A label such as Ta1 counts that element's sites, in the structure's order.", "Our list of phases has no other structure of this formula, so none was compared."], "caution": "Some of these results are doubtful; see the notes after them.", "values": {"formation_energy_eV_per_atom": -0.687, "energy_above_hull_meV_per_atom": 44, "cohesive_energy_eV_per_atom": 4.89, "band_gap_eV": 0.0, "states_at_fermi_level_per_eV_per_atom": 0.13, "unenhanced_sommerfeld_coefficient_mJ_per_K2_per_mol_of_atoms": 0.3, "density_g_per_cm3": 7.44, "volume_Å3_per_atom": 21.88, "magnetic_order": "none", "formation_energy_with_spin_orbit_eV_per_atom": -0.685, "band_gap_with_spin_orbit_eV": 0.0, "states_at_fermi_level_with_spin_orbit_per_eV_per_atom": 0.12, "dimensions_of_bonding": 2, "is_polar": false, "nearest_neighbours_Å": {"Co–Se": 2.36, "Ta–Se": 2.5, "Ge–Se": 2.62}, "neighbours": {"Co": "5 Se (3 at 2.36 and 2 at 2.41 Å) and 4 Ta (2 at 2.87 and 2 at 2.98 Å) [distorted CoSe₅ square pyramid]", "Ge": "4 Se (2 at 2.62 and 2 at 2.65 Å) [GeSe₄ square, angles 79 to 101°]", "Ta1 and Ta2": "6 Se at 2.50 to 2.71 Å, 2 Co at 2.87 to 2.98 Å and 2 Ta at 3.39 Å", "Se1 and Se4": "2 Ta at 2.60 Å and 1 Ge at 2.62 to 2.65 Å", "Se2": "3 Ta (2 at 2.60 and 1 at 2.71 Å)", "Se3": "2 Co at 2.36 Å and 1 Ta at 2.50 Å", "Se5": "1 Co at 2.36 Å and 2 Ta at 2.53 Å", "Se6": "2 Co at 2.41 Å and 2 Ta at 2.52 and 2.65 Å"}, "shortest_distances_of_other_pairs_Å": {"Co–Co": 3.39, "Ge–Ge": 3.39, "Ge–Ta": 3.52}, "lowest_mixture_of_other_formulas": [{"formula": "CoTaSe4", "space_group": "Pmn2_1", "share_of_atoms": 0.451, "formation_energy_eV_per_atom": -0.67, "structure_is_by_analogy": true}, {"formula": "TaSe2", "space_group": "P6_3/mmc", "share_of_atoms": 0.406, "formation_energy_eV_per_atom": -0.938, "structure_is_from": "the Materials Project"}, {"formula": "Co2Ge3Se3", "space_group": "R-3", "share_of_atoms": 0.12, "formation_energy_eV_per_atom": -0.34, "structure_is_from": "the Materials Project"}, {"formula": "GeSe2", "space_group": "I-42d", "share_of_atoms": 0.023, "formation_energy_eV_per_atom": -0.301, "structure_is_from": "the Materials Project"}], "energy_above_that_mixture_meV_per_atom": 44}, "structure": {"cell": {"a": 13.139, "b": 3.39, "c": 19.58, "beta": 107.55}, "sites": [["Co", "4i", 0.2335, 0, 0.2875], ["Ge", "2a", 0, 0, 0], ["Ta", "4i", 0.255, 0, 0.5924], ["Ta", "4i", 0.3676, 0, 0.8404], ["Se", "4i", 0.0244, 0, 0.8722], ["Se", "4i", 0.1313, 0, 0.4539], ["Se", "4i", 0.1802, 0, 0.7585], ["Se", "4i", 0.2008, 0, 0.0827], ["Se", "4i", 0.3799, 0, 0.3931], ["Se", "4i", 0.3963, 0, 0.7123]], "relaxed_in": "r²SCAN+rVV10", "before_relaxation": {"source": "a calculated one from the Open Quantum Materials Database", "space_group": "C2/m", "cell": {"a": 13.941, "b": 3.416, "c": 19.736, "beta": 107.62}, "sites": [["Co", "4i", 0.2309, 0, 0.2884], ["Ge", "2a", 0, 0, 0], ["Ta", "4i", 0.2547, 0, 0.592], ["Ta", "4i", 0.3695, 0, 0.8401], ["Se", "4i", 0.0182, 0, 0.8692], ["Se", "4i", 0.1365, 0, 0.4544], ["Se", "4i", 0.1899, 0, 0.7599], ["Se", "4i", 0.1932, 0, 0.0822], ["Se", "4i", 0.3735, 0, 0.392], ["Se", "4i", 0.3922, 0, 0.711]]}}, "notes_on_the_results": {"notes": ["DFT reaches this structure both by itself and after a learned potential has taken the relaxation's first steps. No distortion of lower symmetry was looked for, except any that an order of spins or orbitals brings, so the crystal may be unstable against one.", "The states at the Fermi level are averaged over about 0.1 eV. Its bands overlap so little that this average may be what gives it most of them, so they and the Sommerfeld coefficient are only rough.", "Through its 5 Se, Co shares edges with 2 Co and 4 Ta. Through its 4 Se, Ge shares edges with 4 Ta. Through its 6 Se, Ta1 shares edges with 2 Co and 4 Ta, and a corner with 1 Ta (Ta–Se–Ta 127°). Through its 6 Se, Ta2 shares edges with 2 Co, 2 Ge and 2 Ta, and a corner with 1 Ta (Ta–Se–Ta 127°).", "The strongest bonds, judged by their lengths, form layers, and the shortest contact between those is Se–Se at 3.45 Å.", "The formation energy is relative to ferromagnetic fcc Co (lower in r²SCAN+rVV10 than its usual form), diamond Ge, bcc Ta and trigonal Se.", "No lower state came from starting with parallel or opposed spins.", "It has no gap, as the valence and conduction bands overlap, by at least 0.06 eV.", "With spin–orbit coupling it has no gap, as the valence and conduction bands overlap by at least 0.03 eV. Without it there is none, as they overlap by at least 0.06 eV. The two overlaps come from different k-points, so a change in them needn't all be the coupling's.", "Its bands, in r²SCAN+rVV10, touch or overlap only slightly, and that functional can close a real gap."]}, "run_times": {"relaxation_and_ground_state": ["The learned potential PET-OMat, first guess at the structure, which DFT may not use (19 atoms): 14 s on 4 vCPUs (Intel Xeon).", "r²SCAN+rVV10 single point, 17 runs: from 11 s (19 atoms, 40 k-points, spin-polarised) to 3.0 min (38 atoms, 54 k-points, spin-polarised, light settings) on 16 vCPUs, summing to 14 min.", "r²SCAN+rVV10 relaxation, 5 runs (19 atoms): from 7 s (40 k-points, 2 steps) to 1.9 min (96 k-points, 12 steps) on 16 vCPUs, summing to 4.0 min.", "r²SCAN+rVV10 single point with band energies, 3 runs (19 atoms, 144 k-points): from 33 s (bands at 46 k-points) to 60 s (bands at 179 k-points) on 16 vCPUs (Intel Xeon), summing to 2.2 min.", "r²SCAN+rVV10 single point with density of states (19 atoms, 100 k-points, 800-point k-mesh for the density of states): 1.8 min on 16 vCPUs (Intel Xeon).", "r²SCAN+rVV10+SOC single point with density of states (19 atoms, 100 k-points, 800-point k-mesh for the density of states): 32 min on 16 vCPUs (Intel Xeon).", "r²SCAN+rVV10+SOC single point with band energies (19 atoms, 100 k-points, bands at 12 k-points): 53 s on 16 vCPUs (Intel Xeon).", "Together these used 15 vCPU-hours."]}}